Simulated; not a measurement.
{"formula": "Fe3O4", "space_group": "Imma", "property": "a calculation that gave no result", "of": {"calculation": "a core-hole calculation", "settings": {"element": "O", "functional": "r2scan+u"}}, "method": {"name": "a core-hole calculation in r²SCAN+U, for the crystal as relaxed in r²SCAN+U (U = 2.5 eV on Fe)", "program": "dft"}, "notes": ["The remaining notes are on the crystal's structure and ground state.", "In our tests on oxides, the gap in r²SCAN with a U missed measured ones by 0.5 eV on average, and was about as often too wide as too narrow.", "r²SCAN+U can choose the wrong magnetic order, or give one to a crystal that really has none.", "With a U, an order of the d orbitals can distort a crystal far more than it really does."], "structure": {"cell": {"a": 5.914, "b": 5.979, "c": 8.506}, "sites": [["Fe", "4a", 0, 0, 0], ["Fe", "4c", 0.25, 0.25, 0.25], ["Fe", "4e", 0, 0.25, 0.6309], ["O", "8h", 0, 0.0041, 0.2382], ["O", "8i", 0.2358, 0.25, 0.9982]], "relaxed_in": "r²SCAN+U (U = 2.5 eV on Fe)", "starting_structure": "a measured one from the Crystallography Open Database"}, "ground_state": {"method": "r²SCAN+U", "program": "dft", "energy_above_hull_meV_per_atom": 0, "magnetic_order": "ferrimagnetic"}, "notes_on_the_results": {"notes": ["The DFT code gave no binding energy, since with the hole the supercell's moments or occupations changed by more than it allows for a hole.", "The remaining notes are on the crystal's structure and ground state.", "The crystal's relaxation began in space group Fd-3m with 14 atoms in the primitive cell, and didn't keep that symmetry."]}, "run_times": {"this_calculation": ["r²SCAN+U single point (14 atoms, 64 k-points, spin-polarised): 6 s on 4 vCPUs (AMD EPYC).", "PBEsol+U DFPT permittivity and Born charges with their ground state (14 atoms, 200 k-points, 480-point k-mesh for the field's response in a reduced basis, spin-polarised): 3.5 min on 32 vCPUs (AMD EPYC).", "pydefect, image-charge correction: 2 s on 4 vCPUs (Intel Xeon).", "r²SCAN+U ΔSCF core-level binding energy from a ground state and a core-hole run, with its final state rejected (56 atoms, 16 k-points, spin-polarised): 5.6 min on 16 vCPUs (AMD EPYC).", "Together these used 3.4 vCPU-hours."]}}